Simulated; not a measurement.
{"formula": "ZnBr2", "space_group": "I4_1/acd", "property": "pair of antisites", "of": {"defect": "Br and Zn on each other's sites", "ends_as": "another defect, in which an exchanged atom lies far from the site that it was given", "charge": 0}, "method": {"name": "r²SCAN+rVV10 supercell, relaxed in a fixed cell", "program": "dft", "known_error": "It wasn't checked against measurement; in our tests larger cells changed it by up to 0.52 eV, and may change it by more where the two atoms aren't neighbours or leave their sites."}, "notes": ["Two nearby atoms of unlike elements, from among Br and Zn, were exchanged in a supercell of 96 atoms that repeats every 11.2 Å, and all atoms were relaxed in the fixed cell.", "Only the neutral defect was calculated, though in a crystal with a gap a charged one may cost less.", "An element's sites are numbered in the order in which the structure lists them.", "The remaining notes are on the crystal's structure and ground state.", "The gap of a halide in r²SCAN+rVV10 is typically 25 to 35% too narrow, by our tests."], "structure": {"origin_choice": 2, "cell": {"a": 11.204, "c": 21.837}, "sites": [["Zn", "32g", 0.1159, 0.1244, 0.3128], ["Br", "16d", 0, 0.25, 0.0042], ["Br", "16e", 0.2429, 0, 0.25], ["Br", "32g", 0.0082, -0.0015, 0.8755]], "relaxed_in": "r²SCAN+rVV10", "starting_structure": "a measured one from the Crystallography Open Database"}, "values": {"energy_to_exchange_two_nearby_atoms_eV": 4.83}, "ground_state": {"method": "r²SCAN+rVV10", "program": "dft", "energy_above_hull_meV_per_atom": 0, "magnetic_order": "none"}, "notes_on_the_results": {"notes": ["The cheapest pair that stays exchanged is Br3–Zn (2.42 Å), whose exchange takes 4.83 eV.", "The exchanged Zn ends 1.2 Å and the exchanged Br ends 1.4 Å from the site that it was given, so the energy is that of what the swap turns into, and not of a plain pair of antisites. The distances that shorten by 0.4 Å or more, to under 3.6 Å, are 1 Br–Zn from 3.84 to 2.55 Å, 2 Br–Zn from 3.83 to 3.31 Å, 1 Br–Br from 3.84 to 3.40 Å and 2 Br–Br from 4.60 to 3.46 Å. In all, 2 Zn and 1 Br move by 0.9 to 1.4 Å.", "The crystal's gap in r²SCAN+rVV10 is 3.74 eV, and the swap leaves 2.0 electrons in it, about 0.6 eV above the valence band, and 2.0 empty states in it, about 2.7 eV above the valence band.", "A learned potential (PET-OMat) finds that Br3–Zn (2.42 Å) goes back, so DFT started that pair from the undistorted crystal. Also relaxed: Br2–Zn (4.70 Å) from a pushed guess, 0.07 eV higher; Br2–Zn (4.60 Å) from its first guess, 0.13 eV higher; Br3–Zn (4.60 Å) from its first guess, 0.18 eV higher; Br1–Zn (4.70 Å) from its first guess, 0.28 eV higher; Br2–Zn (4.61 Å) from a pushed guess, 0.29 eV higher; Br3–Zn (4.64 Å) from its first guess, 0.30 eV higher; Br3–Zn (4.73 Å) from a pushed guess, 0.37 eV higher; Br3–Zn (4.73 Å) from its first guess, 0.49 eV higher; Br3–Zn (4.55 Å), 0.50 eV higher; Br1–Zn (4.60 Å), 0.52 eV higher; Br2–Zn (4.70 Å) from its first guess, 0.54 eV higher; Br2–Zn (4.60 Å) from a pushed guess, 0.55 eV higher; and 7 more. Br3–Zn (2.41 Å), Br1–Zn (2.41 Å) and Br2–Zn (2.42 Å) don't count, since on relaxing one of the two atoms goes back to its own site. But the exchange of Br3–Zn (2.41 Å) then leaves another defect, with an atom of Zn 2.9 Å from the nearest Zn site. That takes only about 2.3 eV, on the relaxation's k-points and with no further check, so the crystal may disorder more easily than its swap suggests. The relaxation kept any symmetry that the pair has, which may be all that stops its atoms from going back."]}, "run_times": {"this_property": ["The learned potential PET-OMat, relaxations of a supercell with an antisite pair, 2 runs (96 atoms): 1.7 min (4 defect positions) and 2.7 min (11 defect positions) on 16 vCPUs (AMD EPYC).", "r²SCAN+rVV10 relaxation in a fixed cell, 26 runs (96 atoms, 4 k-points): from 37 s (6 steps) to 3.5 min (22 steps) on 16 vCPUs, summing to 39 min.", "r²SCAN+rVV10 single point, 53 runs: from 13 s (48 atoms, 16 k-points) to 2.0 min (96 atoms, 4 k-points, spin-polarised) on 16 vCPUs, summing to 52 min.", "r²SCAN+rVV10 single point (48 atoms, 8 k-points): 27 s on 4 vCPUs (Intel Xeon).", "Together these used 26 vCPU-hours.", "Its runs, timed or not, include those on the perfect crystal."]}}